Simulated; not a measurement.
{"material": "amorphous Hf₉₀La₁₀ oxide", "family": "amorphous high-κ oxides", "design": {"base": "Hf", "second": "La", "second_percent": 10, "third": null, "third_percent": 0, "fourth": null, "fourth_percent": 0, "nitrogen": 0}, "nominal_atomic_percent": {"Hf": 30.51, "La": 3.39, "O": 66.1}, "method": "One cell of this glass, which learned potentials quenched from the melt and DFT then relaxed. One cell's values scatter about the glass's. Springs kept the hot anions from pairing. So fast a quench leaves more disorder than a real glass has, and the composition may really crystallise or unmix. VASP then calculated the cells in r²SCAN+rVV10 at one k-point, without spin. A learned potential proposes how the ions follow a strain or a field, and directions in which it slides are pinned. That can leave one cell's modulus a fifth too high. The moduli are Voigt's averages, an upper bound. Neighbours are counted within 1.32 times the cation's usual distance to its three nearest anions, and their means are over the cations. The mean bond length averages each kind of bond's median. The formation energy is from the elements' crystals and molecules, with no correction. The electrons' responses are plain r²SCAN's. The spectrum is of independent electrons on a finer mesh, with the empty bands raised by HSE06's shift. Tauc's line is fitted where α is 30,000 to 200,000 per cm, and no gap is given where it ends well below the cells' lowest transitions. The index is at 633 nm, from ε∞ in a finite field, with that spectrum's dispersion.", "check_against_measurements": {"summary": "Against measurements on dense films and bulk glasses of oxides and oxynitrides, this method's mean error, and its root-mean-square error in a change, were: density 1% low and 5% (45 cases); Young's modulus 18% low and 21% (29 cases); index 1% high and 3% (34 cases); dielectric constant κ 3% low and 37% (76 cases); Tauc gap 13% low and 23% (31 cases, and 1 with no value). Over amorphous materials of all sorts, they were 1% high and 2% for 50 bond lengths, and 1% high and 13% for 53 coordination numbers. No formation energy or thermal conductivity was compared.", "properties": {"density": {"bar": "met", "least_change_taken_as_resolved": "12%"}, "Young's modulus": {"bar": "missed, with an error in a change of 21% (23% among films), against a bar of 11% and 64% for predicting no change", "least_change_taken_as_resolved": "26%"}, "refractive index": {"bar": "missed, with an error in a change of 4.1% among films, against a bar of 3.5% and 19% for predicting no change", "least_change_taken_as_resolved": "7%"}, "dielectric constant κ": {"bar": "missed, with an error in a change of 37% (45% among films), against a bar of 15% and 90% for predicting no change", "least_change_taken_as_resolved": "57%"}, "Tauc gap": {"bar": "missed, with an error in a change of 23%, against a bar of 9% and 39% for predicting no change", "least_change_taken_as_resolved": "26%"}, "mean bond length": {"bar": "missed, with an error in a change of 2.7% among films, against a bar of 2% and 22% for predicting no change", "least_change_taken_as_resolved": "4%"}, "mean coordination number": {"bar": "missed, with an error in a change of 13% (15% among films), against a bar of 10% and 69% for predicting no change", "least_change_taken_as_resolved": "17%"}}}, "atoms_in_the_cell": {"Hf": 30, "La": 4, "O": 66}, "density_g_per_cm3": 8.902, "youngs_modulus_gpa": 121.809, "mean_coordination": 6.382, "mean_bond_length_angstrom": 2.15, "formation_energy_ev_per_atom": -3.731, "static_dielectric_constant": 19.201, "refractive_index": 2.069, "tauc_gap_ev": 5.601, "bulk_modulus_gpa": 108.816, "shear_modulus_gpa": 46.371, "electronic_dielectric_constant": 4.159, "hse06_gap_between_levels_at_gamma_ev": 5.584, "failures": [], "structure_from_the_learned_potential": {"cubic_cell_side_angstrom": 10.944, "positions_angstrom": {"Hf": [[3.34, 3.309, 4.428], [1.687, 9.087, 9.298], [9.706, 5.988, 1.691], [5.932, 4.626, 2.101], [5.065, 10.829, 3.378], [2.682, 9.155, 5.181], [0.63, 0.676, 5.831], [7.245, 9.076, 9.37], [2.965, 2.948, 1.149], [1.56, 1.258, 9.646], [10.908, 6.407, 9.492], [0.319, 6.488, 5.274], [6.008, 1.988, 5.901], [0.889, 3.748, 7.314], [9.127, 1.054, 7.779], [9.969, 8.873, 7.382], [3.293, 6.766, 7.637], [10.158, 3.267, 10.835], [0.251, 3.436, 3.847], [4.491, 10.679, 10.709], [7.131, 5.221, 10.033], [1.919, 6.047, 2.004], [7.263, 9.061, 1.928], [7.025, 2.068, 0.473], [4.517, 7.336, 0.069], [6.113, 5.224, 6.305], [4.157, 10.556, 7.416], [9.83, 10.743, 10.898], [8.149, 4.827, 4.229], [10.192, 8.824, 3.444]], "La": [[8.534, 1.045, 3.429], [4.227, 3.462, 8.708], [1.58, 0.128, 2.372], [6.822, 8.507, 5.429]], "O": [[10.541, 8.415, 9.44], [4.611, 3.782, 5.984], [2.93, 8.784, 7.58], [7.202, 3.558, 5.57], [8.278, 9.511, 0.196], [9.226, 3.153, 3.989], [9.219, 5.545, 10.623], [0.089, 4.277, 9.177], [7.753, 6.223, 5.708], [4.382, 1.614, 4.387], [4.979, 6.848, 6.5], [6.126, 0.757, 10.281], [7.988, 5.041, 2.165], [4.357, 6.286, 9.315], [8.319, 9.559, 3.736], [2.523, 4.93, 7.452], [0.464, 6.563, 0.622], [6.36, 4.642, 8.238], [8.897, 10.422, 9.003], [7.364, 1.523, 7.308], [0.602, 10.246, 7.868], [2.51, 0.019, 6.125], [7.265, 7.133, 9.49], [10.023, 8.118, 5.386], [2.462, 4.689, 0.57], [4.69, 9.687, 5.642], [3.456, 1.937, 10.406], [1.077, 2.215, 0.411], [10.335, 10.257, 1.984], [10.662, 4.064, 1.741], [9.953, 5.71, 3.768], [5.772, 8.977, 0.294], [3.234, 8.923, 10.731], [10.574, 2.141, 6.918], [10.911, 4.565, 5.726], [10.368, 1.527, 9.555], [0.731, 7.416, 3.186], [6.098, 6.142, 0.702], [3.249, 9.801, 3.409], [8.189, 3.301, 10.229], [0.017, 1.328, 3.995], [6.616, 0.476, 4.73], [6.741, 2.748, 2.334], [1.844, 7.053, 9.213], [5.794, 8.87, 3.259], [8.921, 7.766, 2.122], [0.93, 10.475, 10.734], [6.092, 5.298, 3.968], [4.742, 1.501, 7.423], [3.615, 6.901, 1.767], [3.019, 10.819, 9.158], [4.127, 3.85, 2.59], [1.816, 4.928, 3.748], [2.093, 2.378, 8.14], [5.753, 3.701, 0.017], [0.835, 9.889, 4.498], [5.456, 9.678, 8.672], [2.017, 2.432, 2.874], [2.158, 7.23, 5.667], [9.655, 10.745, 6.258], [7.984, 8.713, 7.449], [6.729, 0.084, 2.012], [1.679, 2.709, 5.45], [4.022, 0.521, 1.583], [10.724, 6.815, 7.407], [9.055, 1.484, 0.861]]}}, "structure_relaxed_by_dft": {"cubic_cell_side_angstrom": 10.913, "positions_angstrom": {"Hf": [[3.319, 3.33, 4.451], [1.676, 9.054, 9.246], [9.703, 5.994, 1.691], [5.894, 4.632, 2.108], [5.058, 10.836, 3.367], [2.679, 9.122, 5.147], [0.631, 0.661, 5.83], [7.21, 9.076, 9.356], [3.025, 2.873, 1.154], [1.545, 1.252, 9.607], [10.874, 6.374, 9.454], [0.316, 6.429, 5.245], [5.977, 2.007, 5.892], [0.863, 3.744, 7.288], [9.096, 1.045, 7.77], [9.925, 8.84, 7.344], [3.275, 6.755, 7.581], [10.136, 3.257, 10.832], [0.265, 3.403, 3.822], [4.47, 10.679, 10.631], [7.124, 5.213, 10.051], [1.92, 5.949, 1.96], [7.226, 9.029, 1.908], [7.0, 2.042, 0.549], [4.483, 7.323, 0.045], [6.139, 5.216, 6.321], [4.129, 10.548, 7.376], [9.795, 10.72, 10.889], [8.116, 4.794, 4.194], [10.157, 8.772, 3.434]], "La": [[8.526, 1.011, 3.476], [4.191, 3.51, 8.715], [1.566, 0.127, 2.366], [6.791, 8.484, 5.405]], "O": [[10.514, 8.38, 9.374], [4.624, 3.792, 5.986], [2.901, 8.763, 7.519], [7.211, 3.548, 5.569], [8.252, 9.491, 0.199], [9.213, 3.145, 3.909], [9.215, 5.529, 10.598], [0.089, 4.246, 9.162], [7.751, 6.209, 5.683], [4.372, 1.641, 4.386], [4.986, 6.832, 6.494], [6.175, 0.71, 10.276], [7.966, 5.032, 2.12], [4.341, 6.25, 9.265], [8.281, 9.497, 3.724], [2.505, 4.919, 7.383], [0.5, 6.525, 0.576], [6.371, 4.619, 8.253], [8.884, 10.378, 8.977], [7.34, 1.525, 7.288], [0.587, 10.238, 7.807], [2.508, 0.028, 6.087], [7.266, 7.126, 9.501], [10.011, 8.094, 5.373], [2.522, 4.614, 0.517], [4.673, 9.651, 5.619], [3.474, 1.877, 10.338], [1.104, 2.191, 0.434], [10.289, 10.229, 1.988], [10.717, 4.096, 1.751], [9.877, 5.731, 3.767], [5.749, 8.957, 0.286], [3.226, 8.924, 10.67], [10.548, 2.121, 6.921], [10.837, 4.515, 5.685], [10.323, 1.527, 9.555], [0.678, 7.339, 3.089], [6.047, 6.139, 0.703], [3.245, 9.811, 3.384], [8.155, 3.298, 10.276], [0.024, 1.309, 3.986], [6.587, 0.463, 4.745], [6.705, 2.759, 2.407], [1.849, 7.026, 9.168], [5.751, 8.867, 3.228], [8.879, 7.751, 2.078], [0.914, 10.435, 10.684], [6.067, 5.293, 3.979], [4.731, 1.514, 7.42], [3.573, 6.889, 1.741], [2.981, 10.785, 9.084], [4.082, 3.892, 2.613], [1.789, 4.929, 3.785], [2.077, 2.387, 8.115], [5.704, 3.662, 0.077], [0.832, 9.832, 4.475], [5.401, 9.674, 8.673], [2.034, 2.427, 2.881], [2.156, 7.203, 5.618], [9.6, 10.719, 6.23], [7.942, 8.689, 7.434], [6.73, 0.112, 2.009], [1.669, 2.689, 5.453], [4.034, 0.608, 1.57], [10.708, 6.741, 7.365], [9.04, 1.496, 0.909]]}}, "run_times": ["melt and quench on the learned potential PET-MAD-S 1.6, 3 runs (100 atoms): 3,372 to 4,160 s each on 4 vCPUs (Intel Xeon).", "r²SCAN+rVV10 relaxation in VASP, 6 runs (98 to 103 atoms): 392 to 851 s each on 16 vCPUs (AMD EPYC, Intel Xeon).", "r²SCAN response to a field in VASP, 4 runs (98 to 100 atoms): 1,758 to 3,308 s each on 16 vCPUs (AMD EPYC).", "r²SCAN+rVV10 force constants in VASP, 4 runs (98 to 100 atoms): 791 to 1,773 s each on 16 vCPUs (AMD EPYC, Intel Xeon).", "r²SCAN+rVV10 elastic constants in VASP, 6 runs (98 to 103 atoms): 1,070 to 2,668 s each on 16 vCPUs (AMD EPYC, Intel Xeon).", "HSE06 levels in VASP, 4 runs (98 to 100 atoms): 234 to 376 s each on 16 vCPUs (AMD EPYC, Intel Xeon).", "r²SCAN optical spectrum in VASP, 4 runs (98 to 100 atoms): 678 to 1,251 s each on 16 vCPUs (AMD EPYC, Intel Xeon).", "melt and quench on the learned potential PET-MAD-S 1.6 (with VASP's single points, to correct its pressure), 3 runs (98 to 103 atoms): 6,400 to 6,987 s each on 4 vCPUs (AMD EPYC)."]}